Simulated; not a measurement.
{"formula": "Ag3TcCl7", "space_group": "Cm", "property": "altermagnetism and spin splitting", "method": {"name": "r²SCAN+rVV10", "program": "dft", "known_error": "Its classing of a given order agreed with a second analysis for all 137 antiferromagnets in our tests, so it is as sure as the calculated order and structure."}, "notes": ["The remaining notes are on the crystal's structure and ground state.", "Without a U, the gap in r²SCAN+rVV10 of a compound with moments on an open d shell can be several times too narrow.", "r²SCAN+rVV10 can choose the wrong magnetic order, or give one to a crystal that really has none."], "caution": "The crystal's structure or ground state is in some doubt; see the notes after the results.", "values": {"is_altermagnet": false, "largest_spin_moment_within_a_sphere_μB": 1.98}, "structure": {"cell": {"a": 8.409, "b": 9.894, "c": 6.294, "beta": 104.31}, "sites": [["Ag", "2a", 0, 0, 0], ["Ag", "4b", -0.0546, 0.253, 0.5296], ["Tc", "2a", 0.4824, 0, 0.0623], ["Cl", "2a", 0.2797, 0, 0.2755], ["Cl", "2a", 0.6768, 0, 0.8534], ["Cl", "2a", 0.9892, 0, 0.5876], ["Cl", "4b", 0.1307, 0.3279, 0.2897], ["Cl", "4b", 0.3315, 0.1739, 0.8493]], "relaxed_in": "r²SCAN+rVV10", "starting_structure": "a calculated one from the Alexandria database"}, "ground_state": {"method": "r²SCAN+rVV10", "program": "dft", "energy_above_hull_meV_per_atom": 59, "magnetic_order": "antiferromagnetic"}, "notes_on_the_results": {"notes": ["In the calculated order, spins are opposed in all of the Tc–Tc pairs at 6.29 Å and in all at 6.49 Å. The real crystal's pattern can be another.", "It isn't an altermagnet, since a translation takes one spin's atoms to the other's, which makes the two spins' bands the same at every k-point. None of the orders that were searched is one.", "The remaining notes are on the crystal's structure and ground state.", "The crystal's relaxation moved far from the starting structure."]}}